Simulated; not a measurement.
{"formula": "Mn3ZnC2", "space_group": "P6_3/mmc", "property": "magnetic ground state among collinear orders", "method": {"name": "r²SCAN", "program": "dft", "known_error": "On metals of V to Ni other than oxides and halides in our tests, it told rightly whether a magnet has a net moment or is an antiferromagnet in 82 of 96, made strong magnets' net moments 14% too large on average, and gave moments to 13 of 22 that have no magnetic order. Its competing phases and elements may have used any of our builds. Put on one zero, their energies agreed within 0.13 meV per atom in nine of ten, but about one magnetic run in fifty ended in another state."}, "notes": ["The moments are spins alone, and a site's is that within a sphere whose radius is about 0.4 of its atom's shortest bond.", "A label such as Mn1 counts that element's sites, in the structure's order.", "Moments that are too large can reverse the polarisation's sign, as they do in iron.", "In our tests r²SCAN made most magnetic metals' net moments too large, a few by over half. A weak moment can be several times too large, and even a large one may not be real."], "caution": "Some of these results are doubtful; see the notes after them.", "structure": {"cell": {"a": 2.892, "c": 17.348}, "sites": [["Mn", "2a", 0, 0, 0], ["Mn", "4f", "1/3", "2/3", 0.1287], ["Zn", "2b", 0, 0, 0.25], ["C", "4f", "1/3", "2/3", 0.5724]], "relaxed_in": "r²SCAN", "starting_structure": "a calculated one from the Open Quantum Materials Database"}, "values": {"magnetic_order": "ferromagnetic", "kind_of_order_is_decided_in_this_method": false, "net_moment_μB_per_formula_unit": 7.19, "magnetisation_T": 1.33, "site_moments_μB": {"Mn1": 2.61, "Mn2": 2.27, "Zn": -0.1, "C": -0.22}, "spin_polarisation_at_fermi_level_percent": -25, "list_of_orders": [{"order": "parallel spins", "energy_meV_per_magnetic_atom": 0}, {"order": "spins opposed in none of the Mn1–Mn2 pairs at 2.79 Å, all of the Mn2–Mn2 pairs at 4.21 Å and all of the Mn1–Mn2 pairs at 6.65 Å", "energy_meV_per_magnetic_atom": 0.6}, {"order": "spins opposed in half of the Mn1–Mn2 pairs at 2.79 Å, none of the Mn2–Mn2 pairs at 4.21 Å and half of the Mn1–Mn2 pairs at 6.65 Å", "energy_meV_per_magnetic_atom": 6.2}, {"order": "spins opposed in all of the Mn1–Mn2 pairs at 2.79 Å, none of the Mn2–Mn2 pairs at 4.21 Å and all of the Mn1–Mn2 pairs at 6.65 Å", "energy_meV_per_magnetic_atom": 20}]}, "ground_state": {"method": "r²SCAN", "program": "dft", "energy_above_hull_meV_per_atom": 73}, "notes_on_the_results": {"notes": ["By their coarse meshes of k-points, the list's energies can be several meV off.", "The polarisation is averaged over about 0.1 eV, and is negative since it favours the minority spin.", "The magnetic order is undecided, since the lowest states are too close to rank with confidence. One of them has opposed spins and no net moment, and the values are for another.", "This is the lowest state found from 24 collinear starts. The list's distances and energies, per Mn, are from rougher runs with fewer k-points, on the structure relaxed from parallel spins. The list leaves out further states, from +14.0 up."]}}